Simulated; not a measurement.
{"series": "Ions by the loss of tBu from Sn(tBu)(NMe2)ₙ, in the gas", "what_changes": "the number of NMe2 ligands, n", "about": "These values are gathered from the members' own records, and the series may have further members that aren't given here. A pair of members is compared in the methods that have both. The methods disagree on it if two put it in opposite orders, each by more than any stated margin, and it's otherwise too close to tell if one is within that margin. Signs are counted likewise. A percentage is null where the mean size is within the margin. Agreement between methods doesn't show that they're right.", "quantities": [{"quantity": "the threshold at 0 K of dissociative attachment, with the electron on what is lost, in eV", "methods_and_checks": ["A threshold is the least energy that an electron has to bring for the parts at rest, with no barrier or resonance calculated, and a negative one means that the step gives out energy. Single points in PySCF, in a triple-zeta basis with diffuse functions (quadruple zeta for CCSD(T)), on ωB97X-D3(BJ) structures, with a shared spin–orbit shift and, unless the value is vertical, zero-point energy. A member may never have been made. Each ion has the lowest form that any start reached. Other isomers weren't searched for, and may lie lower. Thresholds of attachment aren't checked against measurements."], "members": [{"member": "e⁻ + Sn(tBu) → Sn + tBu⁻", "note": "One determinant may give only part of the spin–orbit lowering of the free Sn, so thresholds that produce it may be too high.", "ωB97M-V": 1.89, "PBE0-D3(BJ)": 1.92, "r²SCAN-D4": 1.8, "B2GP-PLYP-D3(BJ)": 1.97, "CCSD(T)": 1.85}, {"member": "e⁻ + Sn(tBu)(NMe2) → Sn(NMe2) + tBu⁻", "ωB97M-V": 2.05, "PBE0-D3(BJ)": 2.01, "r²SCAN-D4": 1.86, "B2GP-PLYP-D3(BJ)": 2.08}, {"member": "e⁻ + Sn(tBu)(NMe2)2 → Sn(NMe2)2 + tBu⁻", "ωB97M-V": 0.72, "PBE0-D3(BJ)": 0.78, "r²SCAN-D4": 0.7, "B2GP-PLYP-D3(BJ)": 0.68}, {"member": "e⁻ + Sn(tBu)(NMe2)3 → Sn(NMe2)3 + tBu⁻", "ωB97M-V": 2.43, "PBE0-D3(BJ)": 2.25, "r²SCAN-D4": 1.9, "B2GP-PLYP-D3(BJ)": 2.38}], "agreement": {"margin": 0.05, "all methods": {"on_each_member's_sign": {"agree": 4, "disagree": 0}, "on_each_pair's_order": {"agree": 5, "disagree": 0, "too_close_to_tell": 1}}, "PBE0-D3(BJ) against ωB97M-V": {"on_each_member's_sign": {"agree": 4, "disagree": 0}, "on_each_pair's_order": {"agree": 6, "disagree": 0}, "mean_difference": -0.0325, "mean_absolute_difference_as_percent_of_the_mean_size": 4.4, "mean_absolute_difference_in_changes_between_members_as_percent_of_their_mean_size": 14.9}, "r²SCAN-D4 against ωB97M-V": {"on_each_member's_sign": {"agree": 4, "disagree": 0}, "on_each_pair's_order": {"agree": 5, "disagree": 0, "too_close_to_tell": 1}, "mean_difference": -0.207, "mean_absolute_difference_as_percent_of_the_mean_size": 11.7, "mean_absolute_difference_in_changes_between_members_as_percent_of_their_mean_size": 30.8}, "B2GP-PLYP-D3(BJ) against ωB97M-V": {"on_each_member's_sign": {"agree": 4, "disagree": 0}, "on_each_pair's_order": {"agree": 6, "disagree": 0}, "mean_difference": 0.005, "mean_absolute_difference_as_percent_of_the_mean_size": 2.8, "mean_absolute_difference_in_changes_between_members_as_percent_of_their_mean_size": 8.7}}}, {"quantity": "the threshold at 0 K of dissociative ionisation, in eV", "methods_and_checks": ["A threshold is the least energy that an electron has to bring for the parts at rest, with no barrier or resonance calculated, and a negative one means that the step gives out energy. Single points in PySCF, in a triple-zeta basis with diffuse functions (quadruple zeta for CCSD(T)), on ωB97X-D3(BJ) structures, with a shared spin–orbit shift and, unless the value is vertical, zero-point energy. A member may never have been made. Each ion has the lowest form that any start reached. Other isomers weren't searched for, and may lie lower. The check that follows covers only the members that are marked as within it. On 16 measured thresholds of dissociative ionisation (of halomethanes, three hydrides and three carbonyls), ωB97M-V is off by a mean of 0.25 eV (2.1%), which passes the limit of 3% that was set beforehand, as do its trends."], "members": [{"member": "e⁻ + Sn(tBu) → Sn⁺ + tBu + 2 e⁻", "ωB97M-V": 8.79, "PBE0-D3(BJ)": 8.83, "r²SCAN-D4": 8.82, "B2GP-PLYP-D3(BJ)": 8.89, "CCSD(T)": 8.97}, {"member": "e⁻ + Sn(tBu)(NMe2) → Sn(NMe2)⁺ + tBu + 2 e⁻", "ωB97M-V": 8.23, "PBE0-D3(BJ)": 8.11, "r²SCAN-D4": 8.03, "B2GP-PLYP-D3(BJ)": 8.18}, {"member": "e⁻ + Sn(tBu)(NMe2)2 → Sn(NMe2)2⁺ + tBu + 2 e⁻", "ωB97M-V": 7.7, "PBE0-D3(BJ)": 7.5, "r²SCAN-D4": 7.37, "B2GP-PLYP-D3(BJ)": 7.6}, {"member": "e⁻ + Sn(tBu)(NMe2)3 → Sn(NMe2)3⁺ + tBu + 2 e⁻", "ωB97M-V": 8.57, "PBE0-D3(BJ)": 8.35, "r²SCAN-D4": 8.19, "B2GP-PLYP-D3(BJ)": 8.47}], "agreement": {"margin": 0.05, "all methods": {"on_each_member's_sign": {"agree": 4, "disagree": 0}, "on_each_pair's_order": {"agree": 6, "disagree": 0}}, "PBE0-D3(BJ) against ωB97M-V": {"on_each_member's_sign": {"agree": 4, "disagree": 0}, "on_each_pair's_order": {"agree": 6, "disagree": 0}, "mean_difference": -0.125, "mean_absolute_difference_as_percent_of_the_mean_size": 1.7, "mean_absolute_difference_in_changes_between_members_as_percent_of_their_mean_size": 23.8}, "r²SCAN-D4 against ωB97M-V": {"on_each_member's_sign": {"agree": 4, "disagree": 0}, "on_each_pair's_order": {"agree": 6, "disagree": 0}, "mean_difference": -0.22, "mean_absolute_difference_as_percent_of_the_mean_size": 2.8, "mean_absolute_difference_in_changes_between_members_as_percent_of_their_mean_size": 37.7}, "B2GP-PLYP-D3(BJ) against ωB97M-V": {"on_each_member's_sign": {"agree": 4, "disagree": 0}, "on_each_pair's_order": {"agree": 6, "disagree": 0}, "mean_difference": -0.0375, "mean_absolute_difference_as_percent_of_the_mean_size": 1.1, "mean_absolute_difference_in_changes_between_members_as_percent_of_their_mean_size": 18.0}}}, {"quantity": "the threshold at 0 K of dissociative attachment, with the electron on what remains, in eV", "methods_and_checks": ["A threshold is the least energy that an electron has to bring for the parts at rest, with no barrier or resonance calculated, and a negative one means that the step gives out energy. Single points in PySCF, in a triple-zeta basis with diffuse functions (quadruple zeta for CCSD(T)), on ωB97X-D3(BJ) structures, with a shared spin–orbit shift and, unless the value is vertical, zero-point energy. A member may never have been made. Each ion has the lowest form that any start reached. Other isomers weren't searched for, and may lie lower. Thresholds of attachment aren't checked against measurements."], "members": [{"member": "e⁻ + Sn(tBu) → Sn⁻ + tBu", "ωB97M-V": 0.64, "PBE0-D3(BJ)": 0.43, "r²SCAN-D4": 0.21, "B2GP-PLYP-D3(BJ)": 0.7, "CCSD(T)": 0.6}, {"member": "e⁻ + Sn(tBu)(NMe2) → Sn(NMe2)⁻ + tBu", "ωB97M-V": 1.28, "PBE0-D3(BJ)": 1.06, "r²SCAN-D4": 0.87, "B2GP-PLYP-D3(BJ)": 1.35}, {"member": "e⁻ + Sn(tBu)(NMe2)2 → Sn(NMe2)2⁻ + tBu", "ωB97M-V": 0.12, "PBE0-D3(BJ)": 0.03, "r²SCAN-D4": -0.08, "B2GP-PLYP-D3(BJ)": 0.14}, {"member": "e⁻ + Sn(tBu)(NMe2)3 → Sn(NMe2)3⁻ + tBu", "ωB97M-V": -0.02, "PBE0-D3(BJ)": -0.11, "r²SCAN-D4": -0.4, "B2GP-PLYP-D3(BJ)": 0.02}], "agreement": {"margin": 0.05, "all methods": {"on_each_member's_sign": {"agree": 2, "disagree": 1, "too_close_to_tell": 1}, "on_each_pair's_order": {"agree": 6, "disagree": 0}}, "PBE0-D3(BJ) against ωB97M-V": {"on_each_member's_sign": {"agree": 2, "disagree": 0, "too_close_to_tell": 2}, "on_each_pair's_order": {"agree": 6, "disagree": 0}, "mean_difference": -0.152, "mean_absolute_difference_as_percent_of_the_mean_size": 29.6, "mean_absolute_difference_in_changes_between_members_as_percent_of_their_mean_size": 11.5}, "r²SCAN-D4 against ωB97M-V": {"on_each_member's_sign": {"agree": 2, "disagree": 1, "too_close_to_tell": 1}, "on_each_pair's_order": {"agree": 6, "disagree": 0}, "mean_difference": -0.355, "mean_absolute_difference_as_percent_of_the_mean_size": 68.9, "mean_absolute_difference_in_changes_between_members_as_percent_of_their_mean_size": 16.3}, "B2GP-PLYP-D3(BJ) against ωB97M-V": {"on_each_member's_sign": {"agree": 3, "disagree": 0, "too_close_to_tell": 1}, "on_each_pair's_order": {"agree": 6, "disagree": 0}, "mean_difference": 0.0475, "mean_absolute_difference_as_percent_of_the_mean_size": 9.2, "mean_absolute_difference_in_changes_between_members_as_percent_of_their_mean_size": 3.8}}}]}